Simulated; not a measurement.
{"formula": "Sr2VMoO6", "space_group": "Cmme", "property": "phonon spectrum", "method": {"name": "harmonic phonons by finite displacements in r²SCAN+U", "program": "Our DFT code for the forces and phonopy 4.13 for the interpolation, with our own scripts for the force constants and sums", "known_error": "In our tests of r²SCAN, 11 of 136 crystals with a measured structure had an imaginary mode, and in 7 crystals whose lowest mode was at 20i to 73i cm⁻¹, VASP's lay within 9 cm⁻¹ of it."}, "notes": ["The force constants are from frozen waves at 8 distinct wavevectors, on a superlattice that is at least 11 Å across.", "Its magnetic state has less symmetry than its space group, as has any distortion that comes with it, which can split modes, and where it makes two kinds of one named point, the softer is listed.", "The LO–TO splitting is from Born charges and ε∞ found by perturbation theory in our DFT code with PBEsol+U, on the crystal as relaxed in PBEsol+U, with a U of 4.38 eV on Mo and 2.4 eV on V, so the longitudinal modes and the highest frequency are less sure than the rest.", "The zone's boundary is listed only where a wave doubles the cell.", "The dispersion's lines are in the reciprocal axes of the conventional cell, and run from Γ up to the wave that doubles the primitive cell. A point with * is interpolated, which is least sure for the lowest branches, and can make a real mode imaginary. At ζ = 0 the longitudinal modes have their shift for that direction. The moments make some equivalent directions unlike. Each line is only one of those, and its indices don't say which.", "A negative frequency is an imaginary one.", "Wavevectors q are in the reciprocal axes of the conventional cell.", "The remaining notes are on the crystal's structure and ground state.", "In r²SCAN+U, our DFT code puts Mo₂O₃, of which our lists have no measured sample, 0.2 eV per Mo below a mixture of Mo and MoO₂, with the metal at its fitted energy. VASP, whose U acts on other orbitals, puts it 0.1 eV above. So the energy of a reaction in which trivalent Mo changes its valence is unsure by a few tenths of an eV per Mo, which can bear on the energy above the hull.", "The gap in r²SCAN+U may be too narrow, but a U on Mo or W can also open a gap in a crystal that is really a metal.", "r²SCAN+U can choose the wrong magnetic order, or give one to a crystal that really has none.", "A U can give moments to a compound with one d electron that really has none, as it does the metal SrVO₃, and VO₂, whose ions really pair.", "With a U, an order of the d orbitals can distort a crystal far more than it really does."], "caution": "Some of these results are doubtful; see the notes after them.", "structure": {"cell": {"a": 7.884, "b": 7.928, "c": 7.79}, "sites": [["Sr", "8n", 0.2499, 0.25, 0.2309], ["V", "4c", 0, 0, 0], ["Mo", "4d", 0, 0, 0.5], ["O", "4a", 0.25, 0, 0], ["O", "4b", 0.25, 0, 0.5], ["O", "4g", 0, 0.25, 0.5328], ["O", "4g", 0, 0.25, 0.9793], ["O", "8m", 0, 0.0237, 0.2395]], "relaxed_in": "r²SCAN+U (U = 1 eV on V and 2.7 eV on Mo)", "starting_structure": "a calculated one from the Materials Project"}, "values": {"has_imaginary_modes": null, "most_imaginary_frequency_cm-1": null, "most_imaginary_at": null, "highest_frequency_cm-1": null, "optical_frequencies_at_gamma_cm-1": null, "frequencies_at_zone_boundary_cm-1": null, "dispersion_cm-1": null, "density_of_states": null, "mean_frequency_cm-1": null, "zero_point_energy_meV_per_atom": null, "vibrational_entropy_J_per_K_mol_atoms": null, "isochoric_heat_capacity_J_per_K_mol_atoms": null}, "ground_state": {"method": "r²SCAN+U", "program": "our DFT code", "energy_above_hull_meV_per_atom": 19, "magnetic_order": "antiferromagnetic"}, "notes_on_the_results": {"notes": ["Those differ slightly, which adds to the error of any difference between the runs, and can by itself fail a check.", "There are imaginary modes at 2 of the 8 wavevectors that were calculated. The lowest calculated mode is 1717i cm⁻¹ at Γ. It has 100% of its kinetic energy on O. O moves furthest. So the crystal, as calculated, would distort at 0 K. But the noise in the force constants is put at 4.67 eV/Å², far above the usual. With a Hubbard U that can mean that the slightest shifts rearrange the electrons, so that the forces aren't proportional to them. The size of that frequency then means little.", "The optical frequencies at Γ are without the shift of the longitudinal modes, which takes none above the highest.", "The sums over the modes don't count as values, since they need every mode to be real. With every imaginary mode, which is 2.1% of all, taken as a real one of the same size, the sums over the zone give a mean frequency of 325 cm⁻¹, a zero-point energy of 60.4 meV per atom, and at 298 K an entropy of 21.5 and a heat capacity of 19.9 J/(K·mol of atoms).", "With a Hubbard U, so large an imaginary mode, beside unusually noisy force constants, probably means that the electrons' calculated state is itself unstable, or nearly so, to an order of charges or orbitals that its cell or symmetry leaves out. It then doesn't show that the real crystal distorts. So none of its frequencies counts as a value.", "The forces are those of its calculated antiferromagnetic order at 0 K.", "Its d or f orbitals are ordered, and how its modes split depends on which of their states the search found.", "The remaining notes are on the crystal's structure and ground state.", "The crystal's relaxation began in space group Pmna with 20 atoms in the primitive cell, and didn't keep that symmetry.", "Another structure of this formula, one built by analogy with a form of Sr₂MnMoO₆, in space group I4/m, lies 12 meV per atom below the crystal.", "The lowest calculated mixture of competing phases rests on the fitted energy of Mo, with which that metal's compounds are usually off by 0.1 eV for each of its atoms, and seldom by over 0.3. Alloys and other metal-rich compounds of Mo are left out in r²SCAN+U, and one of them might lower the mixture."]}, "run_times": {"this_property": ["Our DFT code, r²SCAN+U single point, 151 runs (spin-polarised): from 54 s (40 atoms, 128 k-points) to 15 min (80 atoms, 4×4×4 k-mesh) on 16 vCPUs, summing to 13 h.", "Our DFT code, PBEsol+U single point, 4 runs (40 atoms, spin-polarised): from 12 s (3×3×3 k-mesh) to 29 s (128 k-points) on 16 vCPUs (AMD EPYC), summing to 67 s.", "Our DFT code, PBEsol+U search for the lowest filling of the orbitals (40 atoms, 8 k-points, spin-polarised, light settings): 4.4 min on 4 vCPUs (AMD EPYC).", "Our DFT code, PBEsol+U single point (40 atoms, 3×3×3 k-mesh, spin-polarised): 29 s on 16 vCPUs (Intel Xeon).", "Our DFT code, PBEsol+U relaxation, 2 runs (40 atoms, spin-polarised): 20 s (36 k-points, 7 steps) and 30 s (90 k-points, 3 steps) on 16 vCPUs (AMD EPYC).", "Our DFT code, PBEsol+U single point with band energies, 2 runs (40 atoms, 90 k-points, spin-polarised): 18 s (bands at 16 k-points) and 78 s (bands at 115 k-points) on 16 vCPUs (AMD EPYC).", "Our DFT code, PBEsol+U DFPT permittivity and Born charges with their ground state (40 atoms, 90 k-points, 6×6×6 k-mesh for the density and further k-points of its own for the field's response, spin-polarised): 16 min on 32 vCPUs (AMD EPYC).", "phonopy, phonon spectrum and thermal properties from given force constants (20 atoms): 6 s on 4 vCPUs (AMD EPYC).", "phonopy, phonon density of states from given force constants (20 atoms): 3 s on 4 vCPUs (AMD EPYC).", "phonopy, phonon dispersion from given force constants (20 atoms): 2 s on 4 vCPUs (AMD EPYC).", "Together these used 223 vCPU-hours."]}}